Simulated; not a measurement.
{"formula": "Ba2ZnSbAs", "space_group": "P2_1/m", "property": "band gap", "method": {"name": "HSE06, without phonons or spin–orbit coupling, but for the values that name the coupling", "program": "dft"}, "notes": ["The change that spin–orbit coupling makes to the gap is from HSE06 made self-consistent with it."], "structure": {"cell": {"a": 7.793, "b": 4.619, "c": 10, "beta": 106.35}, "sites": [["Ba", "2e", 0.195, 0.25, 0.3997], ["Ba", "2e", 0.2378, 0.25, 0.965], ["Zn", "2e", 0.5135, 0.25, 0.7354], ["Sb", "2e", 0.6757, 0.25, 0.305], ["As", "2e", 0.8265, 0.25, 0.8266]], "relaxed_in": "r²SCAN+rVV10", "starting_structure": "a calculated one from the Alexandria database"}, "values": {"band_gap_eV": 0.84, "gap_type": "direct", "valence_top_at": "Γ", "conduction_bottom_at": "Γ", "least_direct_gap_eV": 0.84, "band_gap_with_spin_orbit_eV": 0.79, "least_direct_gap_with_spin_orbit_eV": 0.79}, "ground_state": {"method": "r²SCAN+rVV10", "program": "dft", "energy_above_hull_meV_per_atom": 38, "band_gap_eV": 0.55, "band_gap_with_spin_orbit_eV": 0.52, "magnetic_order": "none"}, "notes_on_the_results": {"on_the_method": {"known_error": "In our tests on 27 semiconductors to which it gave under 1 eV, HSE06 missed the measured gap by 0.2 eV on average."}}, "run_times": {"this_property": ["HSE06 single point with band energies (10 atoms, 50 k-points, bands at 7 k-points): 35 s on 16 vCPUs (AMD EPYC).", "HSE06 single point (10 atoms, 12 k-points): 10 s on 16 vCPUs (AMD EPYC).", "HSE06+SOC single point (10 atoms, 12 k-points): 48 s on 16 vCPUs (AMD EPYC).", "Together these used 25 vCPU-minutes."]}}